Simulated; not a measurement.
{"formula": "Ba3SrCa2Te6", "space_group": "C2/m", "property": "Seebeck coefficient against doping and temperature", "of": {"carriers": "electrons"}, "method": {"name": "Boltzmann equation at a constant relaxation time, on r²SCAN's bands with spin–orbit coupling and without rVV10", "program": "The DFT code and BoltzTraP2 26.3.1", "known_error": "In our only tests with gaps over 1 eV in r²SCAN, on three oxides and TiCoSb, whose gaps reach 2.2 eV, it fell short of all 14 measured coefficients, typically by a third. Our checks add no k-points between the lines that a note describes, so a value can occasionally be off by several times what they show, above all where many bands cross near an edge, as in a supercell."}, "notes": ["Each mass is that of one parabolic band with as many electrons and the same conductivity or Seebeck coefficient.", "The values without an axis are for grains of all orientations side by side. In so low a symmetry the axes are the conductivity's principal ones, which are found anew at each doping and temperature.", "While one sign of carrier conducts, the coefficient depends on how the relaxation time changes with energy, and not on its length. The second set of values has scattering in proportion to the density of states, which in doped crystals missed measurements by more, nearly always falling short, and sometimes had the wrong sign.", "The highest power factor is sought among the dopings of 10¹⁷ to 10²¹ per cm³ that give the coefficient the carriers' own sign, and leave the Fermi level within 0.5 eV of the gap.", "Doping only moves the Fermi level in the static crystal's bands, which is crude at 10²¹ per cm³. Phonon drag and polarons are left out, and whether the crystal can be so doped or so heated isn't calculated.", "The remaining notes are on the crystal's structure and ground state.", "The gap in r²SCAN+rVV10 is typically 20 to 30% too narrow, by our tests.", "With spin–orbit coupling a gap in r²SCAN+rVV10 is usually too narrow, so it needn't be nearer the real one than the gap without."], "values": {"net_doping_per_cm3": [1e+18, 1e+19, 1e+20, 1e+21], "seebeck_coefficient_microvolt_per_K": {"300 K": [-487, -292, -120, -28], "600 K": [-578, -380, -192, -58], "900 K": [-630, -432, -239, -84]}, "seebeck_coefficient_with_scattering_by_density_of_states_microvolt_per_K": {"300 K": [-442, -248, -86, -14], "600 K": [-530, -334, -150, -32], "900 K": [-582, -384, -194, -50]}, "seebeck_coefficient_by_axis_microvolt_per_K": {"best conducting": {"300 K": [-487, -291, -119, -30], "600 K": [-578, -380, -192, -57], "900 K": [-631, -433, -241, -88]}, "second": {"300 K": [-487, -291, -120, -29], "600 K": [-577, -380, -193, -60], "900 K": [-632, -434, -242, -83]}, "third": {"300 K": [-488, -292, -120, -26], "600 K": [-579, -381, -191, -55], "900 K": [-627, -429, -235, -83]}}, "conductivity_over_relaxation_time_1e18_per_ohm_m_s": {"300 K": [0.074, 0.74, 7.2, 61], "600 K": [0.072, 0.72, 7.0, 61], "900 K": [0.069, 0.69, 6.8, 60]}, "conductivity_over_relaxation_time_by_axis_1e18_per_ohm_m_s": {"best conducting": {"300 K": [0.075, 0.75, 7.3, 65], "600 K": [0.072, 0.72, 7.1, 64], "900 K": [0.07, 0.7, 6.9, 63]}, "second": {"300 K": [0.074, 0.74, 7.2, 64], "600 K": [0.071, 0.71, 7.0, 63], "900 K": [0.069, 0.69, 6.8, 63]}, "third": {"300 K": [0.074, 0.73, 7.2, 53], "600 K": [0.071, 0.71, 7.0, 55], "900 K": [0.068, 0.68, 6.7, 56]}}, "undoped_seebeck_coefficient_microvolt_per_K": {"900 K": -288}, "undoped_seebeck_coefficient_with_scattering_by_density_of_states_microvolt_per_K": {"900 K": -184}, "undoped_seebeck_coefficient_by_axis_microvolt_per_K": {"best conducting": {"900 K": -288}, "second": {"900 K": -291}, "third": {"900 K": -286}}, "undoped_conductivity_over_relaxation_time_1e18_per_ohm_m_s": {"900 K": 0.00034}, "undoped_conductivity_over_relaxation_time_by_axis_1e18_per_ohm_m_s": {"best conducting": {"900 K": 0.00034}, "second": {"900 K": 0.00034}, "third": {"900 K": 0.00033}}, "undoped_carriers_of_each_sign_per_cm3": {"900 K": 3100000000000000.0}, "fermi_level_above_the_conduction_band_bottom_eV": {"300 K": [-0.08, -0.02, 0.07, 0.35], "600 K": [-0.22, -0.1, 0.04, 0.35], "900 K": [-0.38, -0.2, 0.0, 0.34]}, "conductivity_mass_in_electron_masses": {"300 K": [0.38, 0.38, 0.39, 0.46], "600 K": [0.39, 0.39, 0.4, 0.46], "900 K": [0.41, 0.41, 0.41, 0.47]}, "seebeck_mass_in_electron_masses": {"300 K": [0.95, 0.95, 0.97, 0.95], "600 K": [0.96, 0.96, 0.97, 0.98], "900 K": [0.96, 0.96, 0.96, 0.99]}, "highest_power_factor_over_relaxation_time_1e10_W_per_m_K2_s": {"300 K": 10, "600 K": 28, "900 K": 48}, "doping_at_that_power_factor_per_cm3": {"300 K": 8e+19, "600 K": 2e+20, "900 K": 4e+20}, "seebeck_coefficient_at_that_power_factor_microvolt_per_K": {"300 K": -131, "600 K": -140, "900 K": -144}, "gap_of_these_bands_eV": 1.62}, "structure": {"cell": {"a": 20.774, "b": 4.76, "c": 9.539, "beta": 103.43}, "sites": [["Ba", "2a", 0, 0, 0], ["Ba", "4i", 0.3341, 0, 0.6678], ["Sr", "2c", 0, 0, 0.5], ["Ca", "4i", 0.3321, 0, 0.165], ["Te", "4i", 0.1645, 0, 0.5994], ["Te", "4i", 0.1722, 0, 0.0693], ["Te", "4i", 0.4934, 0, 0.2552]], "relaxed_in": "r²SCAN+rVV10", "starting_structure": "a calculated one from the Alexandria database"}, "ground_state": {"method": "r²SCAN+rVV10", "program": "dft", "energy_above_hull_meV_per_atom": 23, "magnetic_order": "none"}, "notes_on_the_results": {"notes": ["The bands have a gap of 1.62 eV, against a gap of 1.87 eV without spin–orbit coupling.", "Within 0.3 eV of their bottom, the conduction bands have minima at the zone-boundary point k = (1, 0, 0) (one valley), at the zone-boundary point k = (0.5, 0.5, 0) (2 valleys) and at Γ (one valley, 0.29 eV higher). Here k is in the reciprocal axes of the conventional cell. Valleys with a barrier of under 15 meV between them count as one. Where two bands cross, the interpolation can make the crossing look like a valley.", "The sums count the calculated bands' states within 1.2 eV of the band edges, with BoltzTraP2's limit on the Fermi function's argument (fd._FD_XMAX) set to 60. For the second set, our script finds the mean squared velocity at each energy in bins of 0.005 meV, on up to eight randomly shifted k-meshes.", "BoltzTraP2 interpolated the bands from 1,464 k-points that symmetry leaves distinct, and misses further points near the edges by about 1 meV. The crystal's lattice planes lie up to 10.1 Å apart, so each k-point near a band edge was put on a line of 16 across the zone, at right angles to those planes. As a check, the sums were repeated with lines of half as many, and with a Fourier series that is smoother from one line to the next, each time with other random shifts. That changes the given tables of Seebeck coefficients and conductivities by 5% or less, with a coefficient's size taken as at least 86 μV/K and at most 500.", "The undoped values hang on the gap, and the coefficient above all on the assumption that electrons and holes have the same relaxation time. At 900 K they hold only for a perfect crystal, since a real one's defects can outnumber so few carriers. At 300 and 600 K so few carriers cross the gap that they aren't given."]}, "run_times": {"this_property": ["r²SCAN single point, 2 runs (12 atoms): 13 s (24 k-points) and 35 s (96 k-points) on 4 vCPUs (AMD EPYC).", "r²SCAN single point with band energies, 2 runs (12 atoms, 24 k-points): 13 s (bands at 74 k-points) and 13 s (bands at 44 k-points) on 16 vCPUs (AMD EPYC).", "r²SCAN single point with band energies (12 atoms, 24 k-points, bands at 11 k-points): 13 s on 4 vCPUs (AMD EPYC).", "r²SCAN+SOC single point with band energies, 4 runs (12 atoms, 24 k-points): from 46 s (bands at 33 k-points) to 3.5 min (bands at 125 k-points) on 16 vCPUs (Intel Xeon), summing to 8.9 min.", "r²SCAN+SOC single point with band energies, 5 runs (12 atoms, 24 k-points): from 2.7 min (bands at 213 k-points) to 9.8 min (bands at 214 k-points) on 16 vCPUs (Intel Xeon), summing to 25 min.", "BoltzTraP2, band interpolation and Boltzmann transport, 3 runs (12 atoms, 13 bands): from 17 s (740 irreducible k-points) to 24 s (1,464 irreducible k-points) on 4 vCPUs (AMD EPYC), summing to 63 s.", "BoltzTraP2, band interpolation and search for valleys (12 atoms, 13 bands, 402 irreducible k-points): 3 s on 4 vCPUs (AMD EPYC).", "Together these used 9.4 vCPU-hours."]}}